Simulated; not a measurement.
{"formula": "Ba3TiO5", "space_group": "I4/mcm", "property": "vacancy", "of": {"defect": "Ba vacancy", "charge": 0}, "method": {"name": "r²SCAN supercell, relaxed in a fixed cell", "program": "dft", "known_error": "In 25 pure metals the vacancy's energy was 0.3 eV from the measured one on average and up to 1.1 eV off, and five vacancies other than O's in compounds with a gap were 0.2 to 1.1 eV too low; no alloy or metallic compound was checked, and of magnetic compounds only two oxides, whose O vacancies were 0.3 and 0.9 eV too high."}, "notes": ["Only the neutral defect was calculated, though in a crystal with a gap a charged one may cost less.", "An element's sites are numbered in the order in which the structure lists them.", "The remaining notes are on the crystal's structure and ground state.", "In a wide-gap oxide of Ti, V, Nb, Ta, Mo or W, the gap in r²SCAN is typically 0 to 15% below the measured edge of absorption, by our tests."], "values": {"formation_energy_with_its_atom_put_in_its_element_eV": null, "element_as": null, "change_of_net_moment_muB": null}, "structure": {"cell": {"a": 7.31, "c": 11.895}, "sites": [["Ba", "4a", 0, 0, 0.25], ["Ba", "8h", 0.1799, 0.6799, 0], ["Ti", "4b", 0, 0.5, 0.25], ["O", "4c", 0, 0, 0], ["O", "16l", 0.1391, 0.6391, 0.3427]], "relaxed_in": "r²SCAN", "starting_structure": "a calculated one from the Materials Project"}, "ground_state": {"method": "r²SCAN", "program": "dft", "energy_above_hull_meV_per_atom": 0, "magnetic_order": "none"}, "notes_on_the_results": {"notes": ["Its energy isn't settled. The electrons or holes that it frees crowd the bands of so small a supercell, which can make its energy far too high. In a supercell of 72 atoms that repeats every 10.3 Å, the calculation gave 6.20 eV for the vacancy on Ba2, against bcc Ba (space group Im-3m). That is after 1.25 eV was taken off, by an estimate, for electrons or holes that crowd the bands. A lone vacancy's energy in this crystal may be very different, so nothing here counts as a value. A learned potential (PET-OMat) finds the crystal itself ready to distort, which may be its own error, so DFT started from the undistorted crystal. There was no general search for other minima, and one may be lower. Seven further starting structures for DFT had a new bond between two of the vacancy's anions. Those gave no clearly lower form."]}, "run_times": {"this_property": ["The learned potential PET-OMat, relaxations of a supercell with a vacancy (71 atoms, 2 defect positions): 61 s on 16 vCPUs (AMD EPYC).", "r²SCAN relaxation in a fixed cell, 12 runs (4 k-points): from 24 s (71 atoms, 7 steps) to 76 s (71 atoms, spin-polarised, 9 steps) on 16 vCPUs (AMD EPYC), summing to 8.4 min.", "r²SCAN single point, 22 runs (71 atoms): from 19 s (4 k-points, spin-polarised) to 72 s (3×3×3 k-mesh) on 16 vCPUs (AMD EPYC), summing to 11 min.", "r²SCAN single point, 2 runs (18 atoms): 7 s (16 k-points) and 13 s (108 k-points) on 4 vCPUs (AMD EPYC).", "Together these used 5.4 vCPU-hours.", "Its runs, timed or not, include those on the perfect crystal, but not any shared ones behind its element's energy."]}}